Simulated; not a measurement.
{"formula": "CuAg5", "space_group": "C2/m", "property": "electric field gradients and quadrupole couplings", "method": {"name": "r²SCAN", "program": "dft", "known_error": "In our tests on 74 crystals, 83 quadrupole couplings of various elements lay typically 10% from the measured ones, and within 25% four times in five, though small ones can be far off."}, "notes": ["The gradients are for atoms at rest. Vzz is the tensor's principal value of largest size. A coupling is the size of eQVzz/h, for the isotope's tabulated quadrupole moment Q (Stone, IAEA, INDC(NDS)-0833, 2021). A site's number counts its element's sites in the structure's order."], "caution": "Some of these results are doubtful; see the notes after them.", "values": {"sites": {"Cu": {"Vzz_1e21_V_per_m2": -0.39, "asymmetry": 0.36, "Vzz_axis": "along a", "isotope": "63Cu", "quadrupole_coupling_size_MHz": 2.1, "highest_NQR_line_MHz": 1.07}, "Ag1": {"Vzz_1e21_V_per_m2": null}, "Ag2": {"Vzz_1e21_V_per_m2": null}, "Ag3": {"Vzz_1e21_V_per_m2": null}}}, "structure": {"cell": {"a": 12.257, "b": 2.868, "c": 5.745, "beta": 103.39}, "sites": [["Cu", "2a", 0, 0, 0], ["Ag", "2c", 0, 0, 0.5], ["Ag", "4i", 0.3361, 0, 0.6747], ["Ag", "4i", 0.3393, 0, 0.1613]], "relaxed_in": "r²SCAN", "starting_structure": "a calculated one from the Open Quantum Materials Database"}, "ground_state": {"method": "r²SCAN", "program": "dft", "energy_above_hull_meV_per_atom": 59, "magnetic_order": "none"}, "notes_on_the_results": {"notes": ["In 10²¹ V/m², Vzz comes out as +0.35 (asymmetry 0.04) at Ag1, +0.46 (asymmetry 0.59) at Ag2 and −0.19 (asymmetry 0.69) at Ag3. That isn't given as a value, since it changes much with the k-points.", "At Cu, a coarser mesh of k-points changes the gradient by 12%.", "By Löwdin's projections, Cu's d orbitals hold 9.85 electrons, and dxy + dx²−y² − (dxz + dyz)/2 − dz² is 0.00, with z along the axis of Vzz. These counts move charge from anions to cations, so they compare only between sites with like neighbours, and to about 0.03 electron. A positive imbalance makes Vzz more positive, but uneven p orbitals, which aren't counted, often outweigh it.", "The remaining notes are on the crystal's structure and ground state.", "Another structure of this formula, one from OQMD in space group P4/mmm, lies 14 meV per atom below the crystal."]}, "run_times": {"this_property": ["r²SCAN single point with electric field gradients, 2 runs (6 atoms): 28 s (2,304 k-points) and 39 s (4,320 k-points) on 16 vCPUs (Intel Xeon).", "r²SCAN single point (6 atoms, 972 k-points): 76 s on 4 vCPUs (Intel Xeon).", "Together these used 23 vCPU-minutes."]}}